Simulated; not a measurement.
{"material": "Eu on InGaP₂(001)", "family": "semiconductors under one contact", "design": {"semiconductor": "InGaP2", "face": "(001)", "contact": "Eu"}, "name": "Eu on InGaP₂(001)", "semiconductor": "InGaP2", "semiconductor_face": "(001)", "contact": "Eu", "contact_structure": "bcc", "contact_space_group": "Im-3m", "spin": "parallel moments", "terminating_element": null, "segregated_element": null, "method": "Periodic cells of alternating semiconductor and contact, each with two interfaces and its own orientation of the contact, which takes the strain. The learned potential PET-MAD chose each cell's endings and arrangement. Our DFT code then relaxed all but the semiconductor's middle in r²SCAN (PAW, 480 eV). A barrier joins r²SCAN's Fermi level to the bulk's HSE06 band edges through the electrostatic potential in that middle, with spin–orbit coupling in the valence edge. It and the interface energy are means of the cell's two interfaces. The interface energy is against the bulk semiconductor and the strained contact, whose strain energy is the learned potential's, at the chemical potentials given, which are in the middle of any range that is left free, and against the pure element for any added atoms. That with no reservoir has each cell at the potentials that favour it least, of those that the two crystals allow with the difference between the two mixed elements held as given. A relaxation has settled once its forces are under 0.12 eV/Å and the next step promises under 0.03 eV, or once they are under 0.35 eV/Å and two steps have gained under 0.03 eV.", "check_against_measurements": {"summary": "The calculated electron barriers were compared with 84 published values, for cleanly laid metals and a few silicides on 16 semiconductors, and their difference between two semiconductors under one contact was 0.42 eV off (root mean square), or 0.38 eV without two partly finished cases. Diamond, SiC, GaN and ZnO were then set aside, as their barriers had been 0.6 to 1.2 eV off in separate checks of changing the contact, and on the other eleven it was 0.30 eV off, against 0.58 eV for predicting none, with barriers that were 0.16 eV too low on average, and nearly 0.4 eV on ZnS, ZnTe and CdTe. The difference between two contacts on one III–V crystal was worse than predicting none, and so was that between two nitrides or other such compounds on Si or Ge. On Ge, counting a later comparison, six of the seven contacts that were calculated under 0.35 eV measure 0.49 to 0.60. The ordered alloys, InAs, GaSb, AlSb, AlP, BP, BAs, BeTe, CdSe, the polar faces of CdS, compound contacts on any of these but Si and Ge, hole barriers, interface energies and the effect of changing the face are unchecked.", "properties": {"electron barrier": {"bar": "missed, with an error in a change of 0.42 eV, against a bar of 0.40 and 1.50 for predicting no change, once two partly finished cases are counted", "least_change_taken_as_resolved": "0.45 eV"}}, "failed": {"a barrier's change between two contacts on one III–V crystal": "an error in a change of 0.22 eV, against a bar of 0.40 and 0.17 for predicting no change", "a barrier's change between two nitrides or other such compounds on Si or Ge": "an error in a change of 0.36 eV, against a bar of 0.40 and 0.26 for predicting no change"}}, "notes": ["every interface is clean and at 0 K; the search lets the outer 3 to 4 Å of each crystal mix, which for a reactive metal can take up most or all of the contact, as that may be only 11 Å thick", "the search is short and can miss the lowest arrangement, and the barriers have no image lowering or band bending", "the k-mesh is shifted to leave out the zone's centre, so states at a band's very edge aren't sampled; a negative barrier means that the Fermi level lies in the band, and its size is rough", "VASP supplied the band edges' small steps from the k-mesh to the true extrema, and the spin–orbit shift", "the learned potential was given Sr in place of Eu", "the two mixed elements' chemical potentials differ as the energies of formation of InP and GaP do, or as nearly as the contact allows", "the learned potential has no spin; in r²SCAN the moments were set parallel and no other order was tried, though the real crystal may be antiferromagnetic or nonmagnetic", "InGaP₂ is an ordered crystal, which stands for the alloy with equal parts"], "caution": "Some of these results are doubtful; see the notes after them.", "electron_barrier_eV": 0.28, "hole_barrier_eV": 1.45, "hse06_band_gap_eV": 1.73, "interface_energy_J_per_m2": -2.41, "interface_energy_with_no_reservoir_J_per_m2": -2.21, "values_are": "means over the cells", "cells_without_a_result": 0, "barrier_standard_error_eV": 0.16, "barrier_standard_error_is": "from these cells' scatter", "chemical_potentials_against_the_elements_eV": {"In": -0.35, "Ga": -0.64, "P": -0.35, "Eu": 0.0}, "cells": [{"contact_face": "(100)", "contact_strains_percent": [0.6, 0.6], "area_angstrom2": 80.1, "formula": "Eu24Ga20In20P45", "electron_barrier_eV": 0.44, "hole_barrier_eV": 1.29, "interface_energy_J_per_m2": -2.56, "rough_electron_barriers_at_the_semiconductors_upper_and_lower_faces_from_the_field_in_its_middle_eV": [0.54, 0.34], "k_mesh": [4, 4, 1], "largest_force_eV_per_angstrom": 0.301, "relaxation_settled": false, "thickest_mixed_layer_angstrom": 7.0, "contact_atoms": 24, "contact_atoms_over_3.6_angstrom_from_the_semiconductors": 0, "structure_from_the_learned_potential": {"lattice_angstrom": [[4.002, 8.004, 0.0], [-8.004, 4.002, 0.0], [-0.726, -1.997, 39.157]], "species": ["P", "P", "Eu", "P", "P", "Eu", "Eu", "Eu", "In", "In", "In", "In", "In", "Eu", "Eu", "Eu", "Eu", "P", "P", "P", "P", "P", "Ga", "Ga", "Ga", "Ga", "Ga", "P", "P", "P", "P", "P", "In", "In", "In", "In", "In", "P", "P", "P", "P", "P", "Ga", "Ga", "Ga", "Ga", "Ga", "P", "P", "P", "P", "P", "In", "In", "In", "In", "In", "P", "P", "P", "P", "P", "Ga", "Ga", "Ga", "Ga", "Ga", "P", "P", "P", "P", "P", "In", "In", "In", "In", "In", "P", "P", "P", "P", "P", "Ga", "Ga", "Ga", "Ga", "Ga", "P", "P", "P", "P", "Eu", "Eu", "Eu", "Eu", "Eu", "P", "P", "Eu", "Eu", "Eu", "Eu", "Eu", "Eu", "Eu", "Eu", "Eu", "Eu", "Eu"], "cartesian_positions_angstrom": [[-4.767, 9.289, -17.142], [-6.972, 5.248, -17.234], [-4.855, 9.045, -14.023], [-3.872, 6.177, -14.355], [0.205, 4.323, -14.119], [-6.809, 5.472, -13.993], [-2.609, 3.427, -14.216], [-1.061, 7.06, -13.838], [2.023, 8.222, -12.991], [-3.868, 5.559, -11.839], [0.703, 5.378, -11.607], [-0.201, 9.861, -11.766], [-5.955, 7.056, -10.155], [-1.912, 3.97, -9.612], [-2.105, 7.89, -9.589], [-6.014, 3.796, -9.64], [2.006, 7.87, -9.585], [-3.964, 1.947, -8.499], [0.075, 2.003, -8.524], [-4.031, 9.967, -8.447], [-4.047, 6.014, -8.392], [-0.032, 6.031, -8.398], [-4.005, 3.991, -6.999], [-4.093, 8.034, -7.018], [0.05, -0.081, -7.017], [0.098, 4.034, -7.081], [-0.032, 7.958, -6.978], [-5.989, 3.991, -5.702], [1.984, 4.0, -5.683], [2.022, 8.018, -5.733], [-1.963, 3.992, -5.759], [-2.042, 8.012, -5.71], [-2.001, 10.005, -4.164], [-6.003, 6.003, -4.164], [2.001, 6.003, -4.164], [-2.001, 2.001, -4.164], [-2.001, 6.003, -4.164], [0.0, 10.005, -2.616], [-4.002, 6.003, -2.616], [-4.002, 10.005, -2.616], [0.0, 2.001, -2.616], [0.0, 6.003, -2.616], [-4.002, 4.002, -1.308], [-4.002, 8.004, -1.308], [0.0, 0.0, -1.308], [0.0, 4.002, -1.308], [0.0, 8.004, -1.308], [-6.003, 4.002, 0.0], [2.001, 4.002, 0.0], [2.001, 8.004, 0.0], [-2.001, 4.002, 0.0], [-2.001, 8.004, 0.0], [-2.001, 10.005, 1.549], [-6.003, 6.003, 1.549], [2.001, 6.003, 1.549], [-2.001, 2.001, 1.549], [-2.001, 6.003, 1.549], [0.0, 10.005, 3.098], [-4.002, 6.003, 3.098], [-4.002, 10.005, 3.098], [0.0, 2.001, 3.098], [0.0, 6.003, 3.098], [-4.002, 4.002, 4.406], [-4.002, 8.004, 4.406], [0.0, 0.0, 4.406], [0.0, 4.002, 4.406], [0.0, 8.004, 4.406], [-5.998, 4.004, 5.715], [2.0, 4.006, 5.719], [2.005, 8.016, 5.724], [-2.009, 3.96, 5.725], [-1.998, 7.997, 5.723], [-2.027, 5.97, 7.226], [-2.002, 10.015, 7.248], [2.059, 6.017, 7.245], [-5.997, 6.004, 7.246], [-1.975, 1.983, 7.309], [0.014, 5.996, 8.788], [-3.97, 10.001, 8.84], [0.054, 1.985, 8.84], [-4.009, 5.995, 8.826], [-4.011, 1.998, 8.89], [-0.627, 7.95, 9.84], [0.023, 4.015, 10.1], [-4.108, 7.985, 10.13], [3.693, 7.985, 10.203], [-4.019, 4.073, 10.2], [-1.936, 3.955, 11.509], [2.014, 4.086, 11.633], [-2.099, 7.968, 11.633], [-5.778, 3.994, 11.826], [0.067, 1.903, 12.496], [0.197, 9.818, 12.386], [-4.043, 10.202, 12.672], [-0.05, 5.992, 12.8], [-3.795, 5.882, 13.03], [1.943, 8.166, 14.195], [-1.384, 5.425, 15.583], [-1.518, 2.407, 16.086], [-1.774, 8.325, 16.007], [1.54, 6.14, 16.264], [-3.488, 11.251, 18.989], [0.6, 9.073, 19.517], [-5.57, 7.278, 19.083], [-1.65, 5.316, 18.693], [1.572, 6.086, 22.392], [-2.737, 8.378, 21.978], [-0.296, 2.228, 22.11], [-4.801, 4.351, 21.957]]}, "structure_relaxed_in_r2scan": {"lattice_angstrom": [[4.002, 8.004, 0.0], [-8.004, 4.002, 0.0], [0.161, -2.362, 35.358]], "species": ["P", "P", "Eu", "P", "P", "Eu", "Eu", "Eu", "In", "In", "In", "In", "In", "Eu", "Eu", "Eu", "Eu", "P", "P", "P", "P", "P", "Ga", "Ga", "Ga", "Ga", "Ga", "P", "P", "P", "P", "P", "In", "In", "In", "In", "In", "P", "P", "P", "P", "P", "Ga", "Ga", "Ga", "Ga", "Ga", "P", "P", "P", "P", "P", "In", "In", "In", "In", "In", "P", "P", "P", "P", "P", "Ga", "Ga", "Ga", "Ga", "Ga", "P", "P", "P", "P", "P", "In", "In", "In", "In", "In", "P", "P", "P", "P", "P", "Ga", "Ga", "Ga", "Ga", "Ga", "P", "P", "P", "P", "Eu", "Eu", "Eu", "Eu", "Eu", "P", "P", "Eu", "Eu", "Eu", "Eu", "Eu", "Eu", "Eu", "Eu", "Eu", "Eu", "Eu"], "cartesian_positions_angstrom": [[-5.006, 9.149, -16.25], [-8.296, 5.748, -16.202], [-4.882, 8.414, -13.385], [-3.837, 5.36, -14.966], [-0.025, 4.081, -12.984], [-7.214, 5.354, -13.343], [-2.685, 2.938, -13.653], [-1.382, 6.62, -13.304], [1.751, 7.912, -12.466], [-4.116, 5.252, -11.89], [1.084, 5.482, -10.958], [-1.716, 9.885, -12.64], [-5.924, 6.905, -10.216], [-1.887, 3.905, -9.704], [-2.105, 7.978, -9.627], [-5.986, 3.714, -9.547], [2.044, 8.022, -9.261], [-3.961, 1.992, -8.429], [0.11, 1.991, -8.527], [-4.008, 9.989, -8.414], [-3.967, 5.954, -8.489], [-0.078, 6.006, -8.506], [-3.94, 3.977, -7.013], [-4.073, 7.99, -7.075], [0.11, -0.093, -6.965], [0.099, 3.994, -7.12], [-0.058, 8.04, -6.982], [-5.927, 4.008, -5.688], [2.004, 3.999, -5.72], [2.021, 8.004, -5.746], [-1.923, 4.0, -5.753], [-2.05, 7.996, -5.724], [-2.001, 10.005, -4.164], [-6.003, 6.003, -4.164], [2.001, 6.003, -4.164], [-2.001, 2.001, -4.164], [-2.001, 6.003, -4.164], [0.0, 10.005, -2.616], [-4.002, 6.003, -2.616], [-4.002, 10.005, -2.616], [0.0, 2.001, -2.616], [0.0, 6.003, -2.616], [-4.002, 4.002, -1.308], [-4.002, 8.004, -1.308], [0.0, 0.0, -1.308], [0.0, 4.002, -1.308], [0.0, 8.004, -1.308], [-6.003, 4.002, 0.0], [2.001, 4.002, 0.0], [2.001, 8.004, 0.0], [-2.001, 4.002, 0.0], [-2.001, 8.004, 0.0], [-2.001, 10.005, 1.549], [-6.003, 6.003, 1.549], [2.001, 6.003, 1.549], [-2.001, 2.001, 1.549], [-2.001, 6.003, 1.549], [0.0, 10.005, 3.098], [-4.002, 6.003, 3.098], [-4.002, 10.005, 3.098], [0.0, 2.001, 3.098], [0.0, 6.003, 3.098], [-4.002, 4.002, 4.406], [-4.002, 8.004, 4.406], [0.0, 0.0, 4.406], [0.0, 4.002, 4.406], [0.0, 8.004, 4.406], [-5.991, 3.966, 5.766], [2.006, 3.977, 5.687], [1.997, 7.999, 5.74], [-2.005, 4.051, 5.736], [-1.995, 8.007, 5.711], [-1.98, 6.061, 7.331], [-1.922, 9.94, 7.347], [2.024, 5.94, 7.259], [-5.964, 6.011, 7.28], [-2.033, 2.04, 7.266], [0.048, 6.055, 8.877], [-3.983, 9.894, 8.825], [-0.003, 2.023, 8.776], [-4.003, 6.084, 8.913], [-3.936, 1.904, 8.95], [0.991, 7.838, 10.342], [-0.063, 4.024, 10.055], [-4.158, 8.024, 10.359], [3.803, 7.96, 9.97], [-4.11, 4.032, 10.062], [-2.225, 3.894, 11.65], [1.751, 4.084, 11.668], [-2.702, 8.084, 12.291], [-6.186, 3.966, 11.458], [-0.14, 1.951, 12.346], [-0.35, 9.786, 12.093], [-4.595, 10.327, 12.59], [-0.505, 6.122, 12.454], [-4.33, 5.771, 12.906], [1.154, 8.112, 14.439], [-2.661, 5.79, 15.566], [-2.33, 2.964, 15.167], [-1.892, 8.574, 15.172], [0.33, 5.687, 15.908], [-4.305, 11.781, 16.173], [0.773, 8.79, 18.097], [-5.242, 7.011, 16.298], [-2.143, 5.439, 18.538], [1.788, 5.419, 19.547], [-2.598, 8.734, 19.556], [0.115, 2.251, 19.338], [-5.288, 3.961, 18.26]]}}, {"contact_face": "(211)", "contact_strains_percent": [3.9, -4.6], "area_angstrom2": 96.1, "formula": "Eu29Ga23In24P55", "electron_barrier_eV": 0.12, "hole_barrier_eV": 1.61, "interface_energy_J_per_m2": -2.26, "k_mesh": [4, 2, 1], "largest_force_eV_per_angstrom": 0.142, "relaxation_settled": false, "thickest_mixed_layer_angstrom": 4.3, "contact_atoms": 29, "contact_atoms_over_3.6_angstrom_from_the_semiconductors": 4, "structure_from_the_learned_potential": {"lattice_angstrom": [[8.004, 0.0, 0.0], [0.0, 12.006, 0.0], [4.013, 1.854, 38.613]], "species": ["Eu", "Eu", "P", "P", "Eu", "Eu", "Eu", "Eu", "Eu", "Eu", "P", "P", "P", "P", "P", "P", "In", "In", "In", "In", "In", "In", "P", "P", "P", "P", "P", "P", "Ga", "Ga", "Ga", "Ga", "Ga", "Ga", "P", "P", "P", "P", "P", "P", "In", "In", "In", "In", "In", "In", "P", "P", "P", "P", "P", "P", "Ga", "Ga", "Ga", "Ga", "Ga", "Ga", "P", "P", "P", "P", "P", "P", "In", "In", "In", "In", "In", "In", "P", "P", "P", "P", "P", "P", "Ga", "Ga", "Ga", "Ga", "Ga", "Ga", "P", "P", "P", "P", "P", "P", "In", "In", "In", "In", "In", "In", "P", "P", "P", "P", "P", "P", "Ga", "Ga", "Ga", "Ga", "Eu", "Eu", "P", "P", "P", "P", "Eu", "Eu", "Eu", "Eu", "P", "Eu", "Ga", "Eu", "Eu", "Eu", "Eu", "Eu", "Eu", "Eu", "Eu", "Eu", "Eu", "Eu", "Eu", "Eu", "Eu"], "cartesian_positions_angstrom": [[1.733, -0.368, -16.038], [5.837, 0.19, -15.487], [-0.549, 9.732, -15.573], [0.023, 2.089, -15.734], [0.016, 6.059, -12.636], [3.997, 6.011, -12.685], [3.98, 2.045, -12.545], [4.026, 9.942, -12.697], [0.03, 2.057, -12.706], [-0.01, 9.931, -12.654], [6.008, 0.008, -11.661], [6.02, 4.032, -11.574], [5.99, 7.987, -11.52], [1.998, -0.015, -11.608], [2.025, 8.0, -11.537], [1.992, 4.032, -11.552], [6.03, 2.005, -9.883], [5.998, 10.015, -9.869], [5.998, 6.005, -9.828], [1.974, 1.99, -9.86], [2.001, 10.021, -9.863], [2.013, 6.017, -9.827], [7.998, 1.998, -8.325], [8.001, 10.019, -8.341], [4.007, 1.999, -8.365], [4.001, 10.023, -8.337], [4.005, 6.003, -8.306], [8.007, 6.008, -8.317], [-0.0, -0.003, -7.007], [0.003, 4.01, -7.009], [0.001, 8.016, -7.016], [4.007, 12.018, -7.022], [4.006, 3.993, -7.019], [4.007, 8.019, -7.012], [6.002, 0.002, -5.721], [6.005, 3.997, -5.722], [6.008, 8.008, -5.721], [2.007, 12.008, -5.725], [2.007, 3.996, -5.724], [2.004, 8.009, -5.724], [6.003, 10.005, -4.164], [6.003, 2.001, -4.164], [6.003, 6.003, -4.164], [2.001, 10.005, -4.164], [2.001, 2.001, -4.164], [2.001, 6.003, -4.164], [8.004, 10.005, -2.616], [0.0, 2.001, -2.616], [0.0, 6.003, -2.616], [4.002, 10.005, -2.616], [4.002, 2.001, -2.616], [4.002, 6.003, -2.616], [0.0, 0.0, -1.308], [0.0, 4.002, -1.308], [0.0, 8.004, -1.308], [4.002, 12.006, -1.308], [4.002, 4.002, -1.308], [4.002, 8.004, -1.308], [6.003, 0.0, 0.0], [6.003, 4.002, 0.0], [6.003, 8.004, 0.0], [2.001, 12.006, 0.0], [2.001, 4.002, 0.0], [2.001, 8.004, 0.0], [6.003, 10.005, 1.549], [6.003, 2.001, 1.549], [6.003, 6.003, 1.549], [2.001, 10.005, 1.549], [2.001, 2.001, 1.549], [2.001, 6.003, 1.549], [8.004, 10.005, 3.098], [0.0, 2.001, 3.098], [0.0, 6.003, 3.098], [4.002, 10.005, 3.098], [4.002, 2.001, 3.098], [4.002, 6.003, 3.098], [0.0, 0.0, 4.406], [0.0, 4.002, 4.406], [0.0, 8.004, 4.406], [4.002, 12.006, 4.406], [4.002, 4.002, 4.406], [4.002, 8.004, 4.406], [6.005, -0.067, 5.723], [6.004, 4.074, 5.669], [6.004, 7.991, 5.769], [2.0, 11.934, 5.72], [2.001, 4.069, 5.677], [2.0, 7.993, 5.78], [6.002, 2.05, 7.071], [1.995, 2.034, 7.074], [5.994, 5.985, 7.323], [2.001, 5.98, 7.336], [5.997, 9.958, 7.35], [1.998, 9.969, 7.365], [3.998, 1.938, 8.639], [-0.002, 1.914, 8.648], [7.99, 5.863, 8.903], [4.008, 5.889, 8.911], [7.995, 10.055, 9.037], [4.003, 10.06, 9.024], [8.012, 7.929, 10.054], [3.986, 3.745, 10.072], [8.011, 3.721, 10.079], [3.991, 7.957, 10.082], [5.98, 0.288, 10.084], [2.019, 0.332, 10.186], [2.004, 7.905, 11.542], [2.007, 3.584, 11.537], [5.983, 3.49, 11.538], [5.991, 7.931, 11.61], [0.012, 9.949, 12.52], [-0.01, 5.797, 12.418], [4.003, 5.785, 12.461], [3.966, 9.888, 12.789], [1.989, 11.943, 13.19], [7.998, 2.061, 13.395], [6.146, 11.554, 14.785], [4.039, 1.95, 13.525], [6.183, 8.355, 15.478], [5.545, 11.843, 17.93], [5.931, 4.348, 16.331], [1.416, 11.362, 16.063], [1.93, 5.017, 16.223], [3.736, 7.815, 18.606], [4.028, 3.753, 19.837], [-0.26, 7.343, 19.083], [0.154, 2.948, 19.37], [2.321, 6.305, 22.359], [1.574, 10.878, 20.883], [6.362, 5.616, 22.539], [5.429, 9.617, 22.119]]}, "structure_relaxed_in_r2scan": {"lattice_angstrom": [[8.004, 0.0, 0.0], [0.0, 12.006, 0.0], [3.801, 0.844, 35.04]], "species": ["Eu", "Eu", "P", "P", "Eu", "Eu", "Eu", "Eu", "Eu", "Eu", "P", "P", "P", "P", "P", "P", "In", "In", "In", "In", "In", "In", "P", "P", "P", "P", "P", "P", "Ga", "Ga", "Ga", "Ga", "Ga", "Ga", "P", "P", "P", "P", "P", "P", "In", "In", "In", "In", "In", "In", "P", "P", "P", "P", "P", "P", "Ga", "Ga", "Ga", "Ga", "Ga", "Ga", "P", "P", "P", "P", "P", "P", "In", "In", "In", "In", "In", "In", "P", "P", "P", "P", "P", "P", "Ga", "Ga", "Ga", "Ga", "Ga", "Ga", "P", "P", "P", "P", "P", "P", "In", "In", "In", "In", "In", "In", "P", "P", "P", "P", "P", "P", "Ga", "Ga", "Ga", "Ga", "Eu", "Eu", "P", "P", "P", "P", "Eu", "Eu", "Eu", "Eu", "P", "Eu", "Ga", "Eu", "Eu", "Eu", "Eu", "Eu", "Eu", "Eu", "Eu", "Eu", "Eu", "Eu", "Eu", "Eu", "Eu"], "cartesian_positions_angstrom": [[1.956, 0.008, -14.828], [5.9, -0.281, -15.213], [0.096, 9.929, -16.085], [-0.216, 1.943, -15.155], [-0.017, 5.973, -12.529], [4.019, 5.959, -12.634], [4.036, 2.016, -12.611], [4.002, 10.011, -12.517], [-0.032, 2.019, -12.358], [-0.024, 10.004, -12.617], [5.985, -0.01, -11.606], [5.976, 4.006, -11.577], [6.0, 7.998, -11.642], [2.003, 0.002, -11.656], [1.996, 7.989, -11.653], [2.024, 3.994, -11.664], [5.96, 1.992, -9.852], [6.003, 9.99, -9.897], [5.989, 6.019, -9.889], [2.046, 2.005, -9.897], [1.99, 9.996, -9.918], [2.013, 5.992, -9.92], [8.016, 1.999, -8.361], [8.005, 10.0, -8.35], [3.99, 1.994, -8.295], [3.992, 10.002, -8.35], [3.993, 6.003, -8.337], [8.011, 5.998, -8.356], [0.002, 0.002, -7.043], [0.002, 4.0, -7.043], [0.002, 7.996, -7.038], [3.998, 11.986, -7.014], [4.0, 4.012, -7.013], [3.996, 8.005, -7.032], [6.008, -0.002, -5.722], [6.009, 4.002, -5.72], [6.002, 8.004, -5.725], [1.994, 12.003, -5.716], [1.995, 4.003, -5.716], [1.998, 8.004, -5.719], [6.003, 10.005, -4.164], [6.003, 2.001, -4.164], [6.003, 6.003, -4.164], [2.001, 10.005, -4.164], [2.001, 2.001, -4.164], [2.001, 6.003, -4.164], [8.004, 10.005, -2.616], [0.0, 2.001, -2.616], [0.0, 6.003, -2.616], [4.002, 10.005, -2.616], [4.002, 2.001, -2.616], [4.002, 6.003, -2.616], [0.0, 0.0, -1.308], [0.0, 4.002, -1.308], [0.0, 8.004, -1.308], [4.002, 12.006, -1.308], [4.002, 4.002, -1.308], [4.002, 8.004, -1.308], [6.003, 0.0, 0.0], [6.003, 4.002, 0.0], [6.003, 8.004, 0.0], [2.001, 12.006, 0.0], [2.001, 4.002, 0.0], [2.001, 8.004, 0.0], [6.003, 10.005, 1.549], [6.003, 2.001, 1.549], [6.003, 6.003, 1.549], [2.001, 10.005, 1.549], [2.001, 2.001, 1.549], [2.001, 6.003, 1.549], [8.004, 10.005, 3.098], [0.0, 2.001, 3.098], [0.0, 6.003, 3.098], [4.002, 10.005, 3.098], [4.002, 2.001, 3.098], [4.002, 6.003, 3.098], [0.0, 0.0, 4.406], [0.0, 4.002, 4.406], [0.0, 8.004, 4.406], [4.002, 12.006, 4.406], [4.002, 4.002, 4.406], [4.002, 8.004, 4.406], [6.002, -0.01, 5.719], [6.002, 4.086, 5.695], [6.002, 8.021, 5.764], [2.001, 11.995, 5.715], [2.002, 4.086, 5.699], [2.001, 8.018, 5.767], [5.996, 2.074, 7.159], [1.998, 2.067, 7.158], [6.0, 6.025, 7.355], [2.002, 6.023, 7.365], [5.997, 10.018, 7.347], [2.002, 10.023, 7.346], [3.994, 1.982, 8.748], [-0.003, 1.97, 8.738], [7.997, 5.967, 8.922], [4.007, 5.978, 8.93], [8.003, 10.179, 8.974], [3.997, 10.182, 8.979], [8.033, 8.088, 10.027], [3.985, 3.828, 10.146], [8.014, 3.806, 10.145], [3.958, 8.098, 10.046], [5.995, 0.316, 10.179], [1.994, 0.32, 10.218], [1.986, 8.073, 11.54], [1.995, 3.738, 11.642], [6.002, 3.691, 11.63], [6.013, 8.11, 11.553], [-0.013, 10.178, 12.447], [-0.014, 5.98, 12.247], [4.026, 6.003, 12.285], [3.984, 10.032, 12.63], [2.031, 11.989, 13.164], [7.972, 1.982, 13.307], [5.973, 11.708, 14.47], [4.025, 2.028, 13.261], [6.331, 8.27, 14.659], [6.437, 10.908, 17.372], [5.956, 4.744, 15.235], [2.083, 10.992, 15.932], [1.956, 5.068, 15.266], [3.926, 7.856, 17.361], [4.084, 1.997, 17.136], [-0.196, 7.12, 17.575], [-0.018, 2.474, 17.215], [1.852, 5.038, 19.684], [1.836, 8.921, 20.181], [5.75, 4.801, 19.832], [5.772, 8.822, 20.305]]}}], "notes_on_the_results": {"notes": ["in cells 1 and 2 the two interfaces together are rich in the semiconductor's anions, as the search could choose among a face's endings and add atoms; a real contact with fewer to draw on could have another barrier", "in cell 1 none of the contact's atoms is clear of the semiconductor's, so the Fermi level is the reacted layer's, which needn't be a metal", "the relaxation of cells 1 and 2 stopped before it had settled, so those values aren't a fully relaxed interface's", "at electron barriers under 0.15 eV the Fermi level is inside r²SCAN's own conduction band, whose electrons may hold the barrier up", "in all of its cells the two crystals have mixed, so the interface isn't abrupt: the barrier there is that of the mixed layer found, and not of the contact's own crystal and face, and the interface energy includes the heat of that reaction, as far as this thin cell and short search let it go", "the search could add or remove atoms at the chemical potentials given, as if from a reservoir, and the interface energy includes what that gained; had the two crystals been their only source, with pure elements left over or the alloy's proportions shifted, the same cells would give −2.21 J/m², or less if those elements reacted in turn", "in cells 1 and 2 the thin contact has sheared, changed its structure or lost its order, as most atoms in its middle have left its crystal's sites, and the interface energy includes what that gained", "the learned potential has this contact's own cell up to 8% from r²SCAN's, so its choice of cells, and the strain energy that the interface energy rests on, are less sure", "along (001) this ordered alloy is a stack of pure planes, and the search tried only three of each face's four endings, so which parent compound's layer meets the contact, and a surplus of up to a plane, may come from that limit or from only a slight preference"]}, "run_times": ["structure search with the learned potential PET-MAD, 2 runs (109 to 131 atoms): 498 to 580 s each on 16 vCPUs (AMD EPYC).", "r²SCAN relaxation in our DFT code, 2 runs (109 to 131 atoms): 2,605 to 3,498 s each on 16 vCPUs (AMD EPYC, Intel Xeon).", "r²SCAN single point in our DFT code (109 atoms): 1,094 s on 60 vCPUs (AMD EPYC).", "r²SCAN single point in our DFT code (131 atoms): 495 s on 16 vCPUs (Intel Xeon)."]}